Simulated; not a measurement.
{"formula": "AgAu4Sn", "space_group": "C2/m", "property": "plasma frequency and Fermi velocity", "method": {"name": "r²SCAN", "program": "The DFT code and BoltzTraP2 26.3.1", "known_error": "In our tests on 28 metals, its plasma frequencies missed the measured ones by 13% in the median and were mostly too high, most of all in the magnets Fe and FeSn, at 1.7 and 2.6 times the measured."}, "notes": ["BoltzTraP2 interpolated the bands from 595 irreducible k-points. The sums over the Fermi surface are at 300 K, without spin–orbit coupling. The plasma frequency is Drude's, unscreened. All electrons are taken to have one mean free path λ, which isn't calculated. Correlations that make electrons heavier are left out."], "structure": {"cell": {"a": 5.058, "b": 8.977, "c": 5.091, "beta": 107.57}, "sites": [["Ag", "2a", 0, 0, 0], ["Au", "4g", 0, 0.3326, 0], ["Au", "4h", 0, 0.1645, 0.5], ["Sn", "2d", 0, 0.5, 0.5]], "relaxed_in": "r²SCAN", "starting_structure": "a calculated one from the Alexandria database"}, "values": {"plasma_frequency_eV": 6.86, "rms_fermi_velocity_1e5_m_per_s": 11.7, "resistivity_times_mean_free_path_1e-16_ohm_m2": 12.8, "lowest_plasma_frequency_eV": 6.27, "highest_plasma_frequency_eV": 7.15, "resistivity_times_mean_free_path_along_best_axis_1e-16_ohm_m2": 11.7, "resistivity_times_mean_free_path_along_worst_axis_1e-16_ohm_m2": 15.3}, "ground_state": {"method": "r²SCAN", "program": "dft", "energy_above_hull_meV_per_atom": 53, "magnetic_order": "none"}, "notes_on_the_results": {"notes": ["The plasma frequency is 7.15 eV along b, 7.12 at 5° from the normal to the bc plane and 6.27 at 5° from c, with a root mean square of 6.86. On their own k-mesh, these sums have 0.24 states per eV and atom at the Fermi level.", "The resistivity times λ is 11.7 × 10⁻¹⁶ Ω m² at 3° from the normal to the bc plane, 11.9 along b and 15.3 at 3° from c, with a harmonic mean of 12.8."]}, "run_times": {"this_property": ["r²SCAN single point with band energies, 3 runs (6 atoms, 432 k-points): from 6 s (bands at 205 k-points) to 16 s (bands at 595 k-points) on 16 vCPUs (AMD EPYC), summing to 35 s.", "BoltzTraP2, band interpolation and Boltzmann transport, 2 runs (6 atoms, 4 bands): 10 s (205 irreducible k-points) and 10 s (595 irreducible k-points) on 4 vCPUs (AMD EPYC).", "Together these used 11 vCPU-minutes."]}}